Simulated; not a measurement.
{"formula": "Ca2SiO4", "space_group": "I4/mmm", "property": "large polarons", "method": {"name": "r²SCAN, by Fröhlich's model and Feynman's solution of it, from the band masses, the Born charges and the vibrations at Γ", "program": "dft", "known_error": "In our tests on six simple semiconductors and halides, the electrons' coupling lay within 20% of the value that follows from measurements in five (listed by Devreese, arXiv:cond-mat/0004497) and was half of it in CuCl (whose measured phonon we took from memory), and holes, edges of d or f bands and compounds of Pb, Bi or Po weren't tested."}, "notes": ["Masses are in electron masses, at the polar phonons' energy from each band edge, and α is the Fröhlich coupling. The model leaves out short-range forces, which can trap a carrier whatever its α.", "Here k is in the reciprocal vectors of the cell that is given.", "The remaining notes are on the crystal's structure and ground state.", "The gap in r²SCAN is typically 20 to 30% too narrow, by our tests."], "values": {"electron_frohlich_coupling": 2.23, "electron_polaron_binding_meV": 194, "electron_polaron_mass_m_e": 0.98, "hole_frohlich_coupling": null, "hole_polaron_binding_meV": null, "hole_polaron_mass_m_e": null, "mean_longitudinal_polar_phonon_meV": 84}, "structure": {"cell": {"a": 3.567, "c": 11.637}, "sites": [["Ca", "4e", 0, 0, 0.3538], ["Si", "2a", 0, 0, 0], ["O", "4c", 0, 0.5, 0], ["O", "4e", 0, 0, 0.1553]], "relaxed_in": "r²SCAN", "starting_structure": "a calculated one from the Materials Project"}, "ground_state": {"method": "r²SCAN", "program": "dft", "energy_above_hull_meV_per_atom": 153, "magnetic_order": "none"}, "notes_on_the_results": {"notes": ["ε∞ is 3.50 and ε₀ is 14.8, and 1/ε∞ − 1/ε₀, as a mean over directions, is 0.218. The longitudinal polar modes that screen most lie between 44 and 103 meV.", "Electrons, at the zone-boundary point k = (0, 0, 1): the conductivity mass is 0.63, and α uses ⟨√m⟩² = 0.64. Summed over the polar modes, α is 2.23, and with a mean phonon of 84 meV the length √(ħ/2mω) is 8.4 Å. The polaron is bound by 194 meV, and its mass is 0.98.", "Holes, at the zone-boundary point k = (0.5, 0.5, 0): the conductivity mass is 1.2, and α uses ⟨√m⟩² = 1.5, over 2 bands. Summed over the polar modes, α is 3.45, and with a mean phonon of 84 meV the length √(ħ/2mω) is 5.4 Å. The polaron is bound by 306 meV, and its mass is 3.3. With the band's anisotropy, the coupling is taken to add to the polaron's mass as α = 4.22 would in a round band. The bands' mixing, which is left out, would make the polaron heavier. By direction and band, the masses run from about 0.69 to 5.8 or more, so one mass stands for them only roughly. So heavy a carrier, with so short a length, may really be a small polaron, which this model doesn't describe. None of these numbers for the holes counts as a value, since in r²SCAN another valley at the zone-boundary point k = (0.5, 0.5, 0.5), or a flat stretch of the band, lies within 0.05 eV of their edge, and the model leaves that out.", "The remaining notes are on the crystal's structure and ground state.", "The crystal lies 153 meV per atom above another structure of this formula, a measured one (COD 9014595) in space group Pnma."]}, "run_times": {"this_property": ["r²SCAN DFPT Γ-point phonons, permittivity and Born charges with their ground state (7 atoms, 147 k-points, further k-points of its own for the field's response): 17 s on 4 vCPUs (AMD EPYC).", "r²SCAN single point with band energies, 4 runs (7 atoms, 147 k-points): from 4 s to 5 s (both of those: bands at 4 k-points) on 4 vCPUs (AMD EPYC), summing to 19 s.", "Together these used 2.4 vCPU-minutes."]}}